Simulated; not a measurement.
{"formula": "NaAgZr2F11", "space_group": "P-1", "property": "Bader charges", "method": {"name": "r²SCAN, with Bader's analysis of the density", "program": "our DFT code", "known_error": "In our tests on over 100 crystals, our DFT code's and VASP's mean charges of an element differed by 0.01 e in the median, and by about 0.3 e at most, in perchlorates, where our DFT code's match a calculation with all the electrons."}, "notes": ["Sites are numbered by element in the order of the structure's list, and are given only where an element's atoms differ by 0.05 e or more.", "A Bader charge is not an oxidation state: in a salt it's usually smaller, and in an alloy it also counts how the atoms share the space.", "Our own script averages the atoms' charges, and gives any maximum of the density on a bond between two like atoms of a non-metal or metalloid to those atoms.", "The remaining notes are on the crystal's structure and ground state.", "r²SCAN can choose the wrong magnetic order, or give one to a crystal that really has none."], "caution": "The crystal's structure or ground state is in some doubt; see the notes after the results.", "structure": {"cell": {"a": 5.563, "b": 5.894, "c": 7.83, "alpha": 111.41, "beta": 95.78, "gamma": 105.88}, "sites": [["Na", "1a", 0, 0, 0], ["Ag", "1g", 0, 0.5, 0.5], ["Zr", "2i", 0.4906, 0.2631, 0.7695], ["F", "1f", 0.5, 0, 0.5], ["F", "2i", 0.2236, 0.9351, 0.7385], ["F", "2i", 0.2744, 0.5089, 0.3413], ["F", "2i", 0.2248, 0.8069, 0.1163], ["F", "2i", 0.2029, 0.3566, 0.6615], ["F", "2i", 0.3568, 0.3395, 0.0265]], "relaxed_in": "r²SCAN", "starting_structure": "a measured one from the Crystallography Open Database"}, "values": {"mean_charges_e": {"Na": 0.92, "Ag": 1.37, "Zr": 2.9, "F": -0.73}, "charges_of_unlike_sites_e": {"F1": -0.77, "F2": -0.75, "F3": -0.7, "F4": -0.74, "F5": -0.71, "F6": -0.76}, "mean_basin_volumes_Å3": {"Na": 8.7, "Ag": 15.2, "Zr": 9.6, "F": 16.0}}, "ground_state": {"method": "r²SCAN", "program": "our DFT code", "energy_above_hull_meV_per_atom": 26, "magnetic_order": "ferromagnetic", "kind_of_order_is_decided_in_this_method": false}, "notes_on_the_results": {"notes": ["The basins leave out 2% of the cell, where the density is under 0.001 electrons per bohr³.", "The remaining notes are on the crystal's structure and ground state.", "The crystal's relaxation moved far from the starting structure.", "The magnetic order is undecided, since the lowest states are too close to rank with confidence.", "Without a U, the gap in r²SCAN of a compound with moments on an open d shell can be several times too narrow."]}, "run_times": {"this_property": ["Our DFT code, r²SCAN single point with Bader charges (15 atoms, 192 k-points, spin-polarised): 41 s on 16 vCPUs (AMD EPYC)."]}}